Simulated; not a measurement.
{"material": "amorphous SiO₂/largely crystalline HfO₂ with an oxide layer of 50% Be and 50% Nb, at 10.9×10¹⁴ cations/cm²", "family": "thinner and thicker dipole layers between amorphous silica and largely crystalline hafnia", "design": {"dopant": "Nb", "codopant": "Be", "share": 50, "cations": 12}, "added_cations_1e14_per_cm2": {"Be": 5.44, "Nb": 5.44}, "method": "Learned potentials made this structure. NEP89 quenched the two films, and PET-MAD relaxed them, and then, with every mass set to 25 u, melted the middle of the stack at 5000 K, held it at 3200 K for 4.5 ps, cooled it to 1400 K in 9 ps and then to 100 K, and relaxed it. r²SCAN at 500 eV (PAW, Γ point, dipole correction) then relaxed it for up to 12 steps, towards 0.12 eV/Å. Atoms tagged 0 stayed where the potentials put them, and those tagged 2 moved as one body. The undoped stacks' and crystalline oxides' values were calculated beforehand in the DFT code, with the same PAW files. A threshold shift is the vacuum step of a blank, which is the same stack with a layer of HfO₂, less this stack's. The blank's layer has as many cations as this one. What HSE06 adds to the blank is taken from a blank with eight. No cell was tested for whether bonds still join the silica to the hafnia.", "check_against_measurements": "At this dose the method failed its check. With La, Al and Y, mean shifts from the blank were 0.37 V off, where predicting no shift gives 0.29, though the three came out in the measured order. From the stack with no layer, which wasn't the check's zero, they were 0.20 V off. The measured values were interpolated or scaled from other doses, and the other elements and quantities are unchecked at this one. No measured shift was compared for Be. No measured shift was compared for Nb.", "limits": "There is no silicon channel, gate metal or fixed charge, and the layer was put at the interface by hand. The potentials have no explicit long-range electrostatics. PET-MAD's energies favour large dipoles more than r²SCAN's do, so it probably exaggerates differences between layers. The slab's free faces can set its gap. The melt's height is fixed by an assumed volume for each oxide, which the added thickness mostly repeats.", "note": "This is one small glass. Its step scatters from glass to glass by 0.6 to 1.2 V, depending on the layer, so only the mean of many is a prediction. A state's shares are as the DFT code divides it among the atoms, and another division would give other shares.", "zero_of_the_shifts": "The blank only adds HfO₂ to HfO₂, which should shift nothing, yet its vacuum step lies 0.41 ± 0.05 V from that of the stack with no layer, for an unknown cause. So the zero of these shifts is unsure by about that much, and those from the blank were mostly more negative than the measured ones. This layer's mean shift is negative from the blank and positive from the stack with no layer, so the calculation doesn't show which way it moves a threshold.", "threshold_shift_of_all_cells_V": {"mean": -0.128, "standard_error": 0.07, "cells": 126, "mean_from_the_stack_with_no_layer": 0.292}, "r2SCAN": {"vacuum_step_hafnia_less_silica_eV": -1.04, "slab_gap_eV": 3.73, "highest_filled_state_shares": {"Si": 0.0, "O": 0.95, "Hf": 0.04, "Be": 0.0, "Nb": 0.0}, "lowest_empty_state_shares": {"Si": 0.01, "O": 0.32, "Hf": 0.01, "Be": 0.0, "Nb": 0.66}, "threshold_shift_V": -0.574, "largest_force_left_eV_per_angstrom": 0.286, "dopants": {"Be": {"effective_coordination_number": 3.1, "oxygen_bond_angstrom": 1.565, "share_of_its_oxygens_on_Si": 0.42, "share_of_its_oxygens_on_Hf": 0.32}, "Nb": {"effective_coordination_number": 4.25, "oxygen_bond_angstrom": 1.89, "share_of_its_oxygens_on_Si": 0.18, "share_of_its_oxygens_on_Hf": 0.36}}, "Si_O_Si_bridges": 43, "oxygens_on_one_Si": 10, "O_O_bonds": 0}, "structure_from_the_learned_potentials": {"cell_angstrom": [10.5, 10.5, 30.0], "elements": "Si O Si O O Si Si O Si O O O O Si O Si O O O O Si O Si O O Si Si Si O O O O Si O O Si O O O Si O O O Si O Si O O O O O O O Si Si O O O O O O O Si Si Si O Si O O Si O O Hf Hf Hf Hf Hf O O O Hf Hf O Hf Hf O O O O O O Hf O O O O O O Hf Hf O Hf O O O O O O Hf O O O Hf O Hf O Hf Hf O O O O O Hf O Hf O O O O O Hf Hf O Hf Hf O O O O O O O O O O O O O O Be Nb Nb Nb Be O Nb O O Nb O O O O Be Nb O Be O O Be O O Be O O O", "tags": "111100101001000000000101111000010101001010100010101100110001111111110011222122222111221121121212111112121112121222121121221212121221122121112122111111111111111111111111111111111", "positions_angstrom": [[6.999, 4.775, 9.185], [4.125, 0.735, 14.159], [9.555, 10.331, 13.81], [10.072, 9.522, 12.533], [0.617, 8.298, 5.886], [5.634, 7.336, 8.566], [2.637, 3.54, 12.879], [6.863, 6.361, 9.016], [9.906, 8.196, 11.69], [8.092, 10.269, 7.962], [0.619, 5.64, 6.022], [4.908, 7.946, 9.889], [3.835, 1.949, 5.396], [0.667, 4.243, 6.852], [4.625, 6.351, 7.74], [8.202, 0.136, 6.368], [4.425, 3.103, 7.637], [7.179, 9.641, 5.556], [0.771, 4.534, 8.45], [8.822, 2.155, 8.596], [4.677, 1.736, 8.475], [5.605, 4.274, 9.873], [8.435, 2.931, 7.229], [2.637, 9.283, 9.878], [2.957, 7.438, 11.694], [4.049, 3.893, 10.181], [5.166, 10.328, 13.208], [1.352, 7.004, 6.482], [7.817, 1.752, 6.245], [5.42, 7.312, 5.394], [9.778, 3.491, 6.529], [0.039, 8.588, 10.249], [3.579, 0.453, 6.038], [7.691, 2.941, 11.949], [2.006, 3.444, 6.419], [3.739, 8.563, 10.859], [9.753, 10.49, 5.887], [1.272, 7.04, 8.115], [0.51, 7.174, 12.595], [5.799, 8.831, 5.96], [4.412, 9.54, 12.002], [2.869, 7.014, 5.933], [9.283, 2.649, 18.608], [7.788, 0.97, 9.01], [6.238, 1.427, 8.799], [0.658, 9.84, 6.384], [8.3, 4.57, 10.112], [2.009, 0.063, 5.829], [0.688, 5.872, 10.501], [0.725, 9.852, 7.992], [7.951, 0.645, 10.588], [8.499, 0.888, 13.212], [3.978, 0.544, 7.616], [3.627, 3.347, 6.241], [0.458, 5.614, 12.051], [0.881, 0.642, 10.363], [5.976, 8.555, 7.553], [4.214, 4.76, 5.642], [7.401, 4.099, 7.752], [10.277, 2.948, 11.15], [8.554, 7.387, 11.942], [3.891, 2.285, 9.81], [8.942, 3.754, 11.336], [1.561, 5.722, 9.162], [7.53, 1.325, 12.024], [3.765, 3.842, 11.785], [1.074, 9.752, 9.616], [9.428, 5.03, 12.381], [4.566, 9.791, 5.478], [4.319, 6.324, 6.138], [0.334, 0.485, 14.454], [3.016, 5.036, 9.554], [6.882, 4.405, 23.074], [9.47, 2.652, 24.173], [4.219, 9.654, 24.165], [2.541, 4.553, 19.229], [9.472, 9.651, 24.17], [8.323, 0.905, 24.598], [5.473, 6.152, 22.59], [2.752, 6.154, 22.785], [1.636, 4.405, 23.076], [5.324, 6.182, 20.466], [6.667, 4.449, 20.9], [0.079, 2.621, 20.424], [9.469, 6.15, 24.172], [5.513, 4.407, 24.549], [1.294, 9.449, 18.898], [1.37, 4.448, 20.945], [0.263, 7.907, 24.539], [1.689, 2.712, 19.098], [6.728, 2.64, 18.963], [1.636, 7.905, 23.069], [4.121, 7.925, 20.736], [8.322, 4.405, 24.6], [1.205, 5.985, 15.261], [0.262, 4.4, 24.546], [7.34, 8.247, 17.033], [9.339, 0.93, 20.551], [2.707, 7.901, 19.292], [2.455, 0.759, 18.845], [3.774, 9.617, 18.886], [6.885, 7.9, 23.07], [8.769, 9.387, 14.86], [2.749, 2.657, 22.789], [6.588, 0.916, 20.955], [0.483, 4.099, 17.102], [9.31, 7.921, 20.735], [0.224, 2.647, 22.59], [5.442, 2.65, 20.514], [8.003, 6.15, 22.779], [6.625, 7.882, 20.883], [5.47, 2.663, 22.589], [6.886, 0.904, 23.071], [2.749, 9.655, 22.777], [10.474, 9.612, 20.508], [5.512, 0.906, 24.538], [7.91, 0.879, 19.071], [5.191, 9.747, 20.415], [8.323, 7.897, 24.598], [9.116, 6.223, 18.893], [7.998, 2.656, 22.784], [3.072, 7.908, 24.596], [9.392, 4.325, 20.546], [4.22, 2.656, 24.175], [5.252, 5.97, 16.244], [1.633, 0.904, 23.071], [8.113, 0.504, 17.057], [3.072, 0.903, 24.596], [1.379, 7.932, 20.944], [0.221, 9.656, 22.585], [5.513, 7.905, 24.542], [7.879, 7.893, 19.15], [7.929, 4.497, 19.077], [3.072, 4.408, 24.606], [4.221, 6.155, 24.175], [10.431, 6.177, 20.467], [5.472, 9.65, 22.582], [4.149, 4.252, 20.372], [1.397, 6.222, 19.038], [5.664, 0.431, 16.417], [0.228, 6.15, 22.592], [3.146, 4.662, 17.153], [0.263, 0.9, 24.544], [7.995, 9.652, 22.788], [1.116, 2.607, 15.305], [1.552, 4.765, 12.815], [6.639, 6.167, 18.987], [6.086, 9.512, 14.27], [3.18, 3.662, 14.412], [6.022, 0.969, 12.409], [2.047, 7.75, 12.821], [4.578, 1.682, 15.756], [1.859, 4.314, 15.838], [6.6, 4.916, 15.602], [1.138, 1.66, 14.068], [1.763, 2.15, 12.675], [1.657, 7.764, 15.773], [2.239, 8.433, 14.175], [0.344, 8.67, 16.591], [10.112, 2.332, 16.754], [0.533, 0.756, 17.491], [7.408, 5.695, 14.067], [3.02, 7.507, 17.018], [9.286, 9.531, 18.774], [0.791, 1.818, 11.264], [7.259, 9.693, 15.957], [8.873, 2.529, 15.576], [0.075, 9.743, 17.742], [1.381, 0.81, 20.806], [6.673, 9.718, 19.097], [4.058, 6.172, 17.242], [4.106, 1.201, 20.12], [3.318, 1.634, 17.124], [8.256, 6.194, 12.875], [3.98, 6.242, 18.863], [7.719, 4.679, 17.009], [5.71, 3.201, 15.488]]}, "structure_after_r2SCAN": {"cell_angstrom": [10.5, 10.5, 30.0], "elements": "Si O Si O O Si Si O Si O O O O Si O Si O O O O Si O Si O O Si Si Si O O O O Si O O Si O O O Si O O O Si O Si O O O O O O O Si Si O O O O O O O Si Si Si O Si O O Si O O Hf Hf Hf Hf Hf O O O Hf Hf O Hf Hf O O O O O O Hf O O O O O O Hf Hf O Hf O O O O O O Hf O O O Hf O Hf O Hf Hf O O O O O Hf O Hf O O O O O Hf Hf O Hf Hf O O O O O O O O O O O O O O Be Nb Nb Nb Be O Nb O O Nb O O O O Be Nb O Be O O Be O O Be O O O", "tags": "111100101001000000000101111000010101001010100010101100110001111111110011222122222111221121121212111112121112121222121121221212121221122121112122111111111111111111111111111111111", "positions_angstrom": [[7.014, 4.783, 9.178], [4.061, 0.923, 13.985], [9.493, 10.435, 13.764], [10.239, 9.697, 12.56], [0.617, 8.298, 5.886], [5.634, 7.336, 8.566], [2.661, 3.588, 12.845], [6.863, 6.361, 9.016], [10.012, 8.368, 11.696], [8.092, 10.269, 7.962], [0.619, 5.64, 6.022], [4.946, 7.985, 9.873], [3.835, 1.949, 5.396], [0.667, 4.243, 6.852], [4.625, 6.351, 7.74], [8.202, 0.136, 6.368], [4.425, 3.103, 7.637], [7.179, 9.641, 5.556], [0.771, 4.534, 8.45], [8.822, 2.155, 8.596], [4.677, 1.736, 8.475], [5.636, 4.26, 9.87], [8.435, 2.931, 7.229], [2.693, 9.36, 9.8], [3.005, 7.502, 11.624], [4.069, 3.905, 10.14], [5.102, 10.523, 13.07], [1.352, 7.004, 6.482], [7.817, 1.752, 6.245], [5.42, 7.312, 5.394], [9.778, 3.491, 6.529], [0.136, 8.716, 10.261], [3.579, 0.453, 6.038], [7.767, 3.02, 11.935], [2.006, 3.444, 6.419], [3.77, 8.635, 10.794], [9.753, 10.49, 5.887], [1.272, 7.04, 8.115], [0.578, 7.291, 12.558], [5.799, 8.831, 5.96], [4.41, 9.662, 11.893], [2.869, 7.014, 5.933], [9.33, 2.964, 18.234], [7.788, 0.97, 9.01], [6.238, 1.427, 8.799], [0.658, 9.84, 6.384], [8.331, 4.63, 10.09], [2.009, 0.063, 5.829], [0.788, 5.91, 10.507], [0.725, 9.852, 7.992], [7.965, 0.675, 10.587], [8.323, 0.866, 13.187], [3.978, 0.544, 7.616], [3.627, 3.347, 6.241], [0.521, 5.716, 12.052], [0.95, 0.767, 10.267], [5.976, 8.555, 7.553], [4.214, 4.76, 5.642], [7.401, 4.099, 7.752], [10.33, 3.059, 11.12], [8.63, 7.621, 11.875], [3.903, 2.288, 9.813], [8.997, 3.86, 11.325], [1.589, 5.722, 9.135], [7.482, 1.428, 11.96], [3.756, 3.921, 11.736], [1.14, 9.849, 9.579], [9.469, 5.18, 12.318], [4.566, 9.791, 5.478], [4.319, 6.324, 6.138], [0.06, 0.86, 14.496], [3.048, 5.026, 9.478], [6.992, 4.805, 22.752], [9.579, 3.052, 23.851], [4.328, 10.054, 23.843], [2.654, 4.943, 18.958], [9.581, 10.052, 23.848], [8.432, 1.305, 24.276], [5.582, 6.553, 22.268], [2.861, 6.554, 22.463], [1.745, 4.805, 22.755], [5.428, 6.566, 20.154], [6.787, 4.84, 20.587], [0.186, 3.003, 20.082], [9.578, 6.551, 23.85], [5.623, 4.808, 24.227], [1.37, 9.766, 18.623], [1.466, 4.862, 20.639], [0.372, 8.307, 24.217], [1.83, 3.113, 18.838], [6.806, 3.04, 18.64], [1.745, 8.305, 22.747], [4.245, 8.317, 20.416], [8.431, 4.805, 24.279], [1.164, 6.307, 15.11], [0.372, 4.8, 24.224], [7.229, 8.611, 16.807], [9.437, 1.332, 20.246], [2.818, 8.28, 18.997], [2.484, 1.13, 18.528], [3.846, 10.014, 18.576], [6.994, 8.3, 22.748], [8.757, 9.422, 14.753], [2.858, 3.057, 22.467], [6.715, 1.323, 20.63], [0.422, 4.305, 16.846], [9.412, 8.318, 20.438], [0.334, 3.047, 22.269], [5.539, 3.038, 20.198], [8.113, 6.551, 22.457], [6.738, 8.291, 20.568], [5.579, 3.063, 22.267], [6.995, 1.305, 22.749], [2.858, 10.056, 22.455], [10.56, 9.999, 20.205], [5.621, 1.306, 24.216], [8.018, 1.286, 18.77], [5.277, 10.172, 20.085], [8.432, 8.298, 24.276], [9.208, 6.634, 18.594], [8.107, 3.056, 22.462], [3.182, 8.308, 24.274], [9.514, 4.688, 20.178], [4.329, 3.056, 23.853], [5.272, 6.264, 15.957], [1.742, 1.304, 22.749], [8.345, 0.964, 16.654], [3.182, 1.303, 24.274], [1.488, 8.302, 20.642], [0.33, 10.056, 22.263], [5.622, 8.305, 24.22], [7.965, 8.285, 18.877], [8.016, 4.888, 18.765], [3.181, 4.808, 24.284], [4.33, 6.555, 23.853], [10.54, 6.569, 20.146], [5.581, 10.05, 22.26], [4.266, 4.648, 20.094], [1.489, 6.602, 18.716], [5.773, 0.868, 16.123], [0.337, 6.55, 22.27], [3.111, 5.03, 16.867], [0.372, 1.3, 24.223], [8.104, 10.052, 22.466], [1.004, 2.903, 15.029], [1.574, 4.842, 12.881], [6.737, 6.561, 18.687], [6.063, 9.724, 14.116], [3.251, 3.651, 14.352], [5.936, 1.175, 12.254], [2.108, 7.89, 12.73], [4.568, 2.065, 15.452], [1.744, 4.582, 15.649], [6.631, 5.206, 15.352], [1.046, 1.848, 13.941], [1.769, 2.216, 12.576], [1.692, 8.072, 15.569], [2.289, 8.736, 13.97], [0.436, 9.094, 16.324], [9.903, 2.489, 16.303], [0.718, 1.145, 17.304], [7.369, 5.943, 13.801], [3.107, 7.878, 16.751], [9.353, 9.944, 18.469], [0.848, 1.929, 11.18], [7.219, 10.025, 15.729], [8.801, 3.164, 15.16], [0.204, 10.152, 17.49], [1.477, 1.188, 20.491], [6.75, 10.144, 18.762], [4.088, 6.496, 16.941], [4.221, 1.583, 19.824], [3.404, 2.041, 16.864], [8.301, 6.393, 12.712], [4.074, 6.598, 18.56], [7.79, 5.084, 16.736], [5.783, 3.501, 15.201]]}, "run_times": ["melt and quench of 2 cells with the learned potential PET-MAD, 64 runs (177 atoms): 2,100 to 5,420 s each on 4 vCPUs (AMD EPYC, Intel Xeon).", "r²SCAN relaxation, 127 runs (177 atoms): 115 to 738 s each on 16 vCPUs (AMD EPYC, Intel Xeon).", "HSE06 single point, 4 runs (177 atoms): 435 to 541 s each on 16 vCPUs (AMD EPYC)."]}